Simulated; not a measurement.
{"material": "amorphous SiO₂/largely crystalline HfO₂ with an oxide layer of 50% Sc and 50% Y", "family": "dipole layers between amorphous silica and largely crystalline hafnia", "design": {"dopant": "Y", "codopant": "Sc", "share": 50}, "added_cations_1e14_per_cm2": {"Sc": 3.63, "Y": 3.63}, "method": "Learned potentials made this structure. NEP89 quenched the two films, and PET-MAD relaxed them, and then, with every mass set to 25 u, melted the middle of the stack at 5000 K, held it at 3200 K for 4.5 ps, cooled it to 1400 K in 9 ps and then to 100 K, and relaxed it. r²SCAN at 500 eV (PAW, Γ point, dipole correction) then relaxed it for up to 12 steps, towards 0.12 eV/Å. Atoms tagged 0 stayed where the potentials put them, and those tagged 2 moved as one body. The undoped stacks' and crystalline oxides' values were calculated beforehand in the DFT code, with the same PAW files. A threshold shift is the vacuum step of a blank, which is the same stack with a layer of HfO₂, less this stack's.", "check_against_measurements": "This method missed its check: for six elements, differences between mean shifts were 0.32 V off, where 0.25 was allowed and predicting no change gives 0.44. That supports a large change's direction, and not its size. The other quantities are unchecked. Measured with Sc alone, in other stacks: −0.05 V for a whole film of its oxide, with fixed charge taken out (Adachi et al., ECS Transactions 11(4), 157, 2007). Measured with Y alone, in other stacks: −0.14 V for 0.1 nm of its oxide, and −0.22 V for 0.7 nm (Zheng et al., IEEE Transactions on Electron Devices, 2022).", "limits": "There is no silicon channel, gate metal or fixed charge, and the layer was put at the interface by hand. The potentials have no explicit long-range electrostatics. PET-MAD's energies favour large dipoles more than r²SCAN's do, so it probably exaggerates differences between layers. The slab's free faces can set its gap. The melt's height is fixed by an assumed volume for each oxide, which the added thickness mostly repeats.", "note": "This is one small glass. Its step scatters from glass to glass by 0.6 to 1.2 V, depending on the layer, so only the mean of many is a prediction. A state's shares are as the DFT code divides it among the atoms, and another division would give other shares.", "zero_of_the_shifts": "The blank only adds HfO₂ to HfO₂, which should shift nothing, yet its vacuum step lies 0.26 ± 0.05 V from that of the stack with no layer, for an unknown cause. So the zero of these shifts is unsure by about that much, and those from the blank were mostly more negative than the measured ones.", "threshold_shift_of_all_cells_V": {"mean": -0.287, "standard_error": 0.081, "cells": 128, "mean_from_the_stack_with_no_layer": -0.023}, "r2SCAN": {"vacuum_step_hafnia_less_silica_eV": -0.036, "slab_gap_eV": 3.57, "highest_filled_state_shares": {"O": 0.96, "Si": 0.0, "Hf": 0.04, "Y": 0.0, "Sc": 0.0}, "lowest_empty_state_shares": {"O": 0.48, "Si": 0.01, "Hf": 0.43, "Y": 0.03, "Sc": 0.05}, "threshold_shift_V": -1.33, "largest_force_left_eV_per_angstrom": 0.051, "dopants": {"Sc": {"effective_coordination_number": 5.39, "oxygen_bond_angstrom": 2.098, "share_of_its_oxygens_on_Si": 0.42, "share_of_its_oxygens_on_Hf": 0.63}, "Y": {"effective_coordination_number": 4.71, "oxygen_bond_angstrom": 2.231, "share_of_its_oxygens_on_Si": 0.53, "share_of_its_oxygens_on_Hf": 0.37}}, "Si_O_Si_bridges": 40, "oxygens_on_one_Si": 16, "O_O_bonds": 0}, "structure_from_the_learned_potentials": {"cell_angstrom": [10.5, 10.5, 29.0], "elements": "O O O O O Si Si O Si Si Si Si O O O O O O Si O O O Si O Si Si O Si Si O O O O O O Si O O O O Si O O O O Si Si Si O O O Si Si Si O O O O O O O Si O O O Si O O Si Si O O Hf O O O Hf Hf O O O O Hf O O Hf O O Hf O Hf O O O Hf O O O O O Hf Hf O O O O O O O Hf O O O O O O O Hf Hf Hf Hf O O O O O Hf O O Hf Hf O O Hf Hf O O Hf Hf O Hf Hf O O O O O O O Y Y Y Sc O O O Sc O Sc O O Sc O Y", "tags": "00011101110100101100001110110011101000110001010010101100001001111000111112211211212111211122221112222112222221121112112221112222221211211211122111111111111111111111", "positions_angstrom": [[0.65, 7.372, 8.834], [7.923, 1.244, 9.062], [8.606, 9.774, 6.049], [1.067, 1.146, 11.869], [2.688, 9.904, 11.215], [8.04, 6.42, 10.141], [7.054, 9.508, 6.492], [6.99, 6.35, 11.3], [8.312, 2.786, 9.431], [8.289, 3.936, 14.733], [3.577, 5.791, 7.424], [3.217, 8.385, 11.539], [9.646, 9.429, 8.357], [1.666, 3.479, 5.497], [8.898, 7.827, 10.303], [0.365, 2.667, 7.596], [10.32, 3.977, 12.471], [1.224, 4.828, 10.572], [6.63, 6.561, 7.227], [2.725, 1.775, 7.119], [2.504, 6.864, 6.825], [7.392, 6.573, 8.672], [5.86, 0.683, 13.948], [3.712, 5.172, 11.417], [7.515, 2.665, 12.247], [6.426, 0.661, 8.8], [5.553, 0.432, 10.156], [10.257, 4.235, 10.868], [10.016, 9.482, 6.789], [9.395, 3.806, 5.725], [9.826, 2.892, 10.043], [9.165, 5.273, 10.26], [4.875, 4.997, 13.701], [0.58, 0.2, 6.606], [6.299, 1.964, 13.09], [1.262, 1.297, 7.609], [8.175, 3.65, 8.038], [7.003, 2.709, 5.798], [7.279, 3.153, 10.693], [2.438, 7.284, 10.685], [0.353, 3.848, 6.449], [1.536, 0.612, 9.037], [5.041, 6.431, 7.516], [4.8, 8.489, 11.078], [3.737, 4.37, 6.679], [4.53, 1.996, 16.477], [5.783, 1.675, 6.108], [3.136, 2.977, 6.114], [8.644, 1.543, 12.253], [4.432, 2.27, 5.38], [6.408, 4.109, 19.598], [7.929, 3.869, 6.451], [2.555, 5.686, 10.389], [1.33, 0.154, 10.618], [6.676, 9.743, 8.065], [6.801, 7.912, 6.322], [5.627, 1.62, 7.742], [6.175, 0.134, 5.666], [4.715, 1.251, 15.009], [0.434, 5.36, 7.066], [0.163, 8.031, 6.372], [10.147, 8.455, 9.515], [0.233, 9.441, 10.673], [7.754, 3.981, 13.2], [3.347, 7.992, 13.083], [0.928, 6.899, 7.278], [2.892, 5.455, 8.856], [7.207, 5.324, 6.34], [5.644, 9.882, 11.386], [3.522, 4.538, 12.932], [6.78, 10.203, 14.794], [2.315, 5.409, 13.646], [0.274, 5.586, 13.651], [1.543, 0.292, 21.607], [10.288, 8.397, 23.617], [10.35, 1.434, 19.997], [5.05, 2.545, 19.511], [3.291, 1.708, 22.09], [8.374, 9.57, 18.822], [2.634, 8.984, 15.826], [6.792, 0.338, 23.561], [3.418, 6.919, 19.812], [10.289, 6.957, 22.093], [5.167, 7.197, 15.103], [0.768, 7.033, 15.191], [7.442, 4.042, 17.861], [5.039, 8.071, 21.803], [1.58, 2.587, 18.053], [1.468, 7.469, 19.312], [8.329, 7.716, 16.772], [5.04, 9.545, 23.192], [8.551, 5.543, 21.607], [3.29, 0.339, 23.563], [8.537, 8.069, 21.805], [3.703, 9.45, 17.395], [3.632, 0.903, 17.297], [8.806, 5.481, 18.055], [6.786, 8.397, 23.619], [5.04, 2.823, 21.8], [6.791, 5.588, 23.562], [5.04, 4.294, 23.19], [1.565, 0.895, 19.164], [3.888, 4.188, 18.991], [10.293, 5.588, 23.567], [3.29, 5.59, 23.565], [3.291, 8.399, 23.617], [8.551, 0.291, 21.607], [1.542, 5.542, 21.608], [10.292, 0.337, 23.565], [10.304, 6.049, 16.783], [0.753, 4.288, 16.265], [8.54, 2.82, 21.805], [5.932, 5.598, 17.572], [10.131, 7.291, 20.019], [1.247, 5.721, 18.341], [1.539, 8.07, 21.806], [3.237, 2.983, 12.9], [2.441, 4.341, 17.51], [3.288, 6.959, 22.092], [6.788, 6.958, 22.093], [1.54, 9.544, 23.192], [3.33, 1.605, 19.954], [5.526, 8.894, 17.269], [4.874, 10.46, 12.797], [5.045, 0.296, 21.606], [10.292, 3.147, 23.614], [8.54, 9.543, 23.192], [6.788, 3.149, 23.616], [1.543, 2.82, 21.803], [1.542, 4.293, 23.192], [8.46, 7.618, 18.872], [3.292, 3.148, 23.616], [6.79, 7.015, 19.839], [6.764, 8.349, 15.699], [6.789, 1.71, 22.091], [8.682, 2.41, 17.907], [0.342, 0.409, 17.497], [8.544, 4.294, 23.191], [5.147, 5.831, 19.441], [6.747, 1.514, 19.957], [8.539, 0.908, 19.342], [10.292, 1.707, 22.09], [5.041, 5.544, 21.606], [0.268, 7.897, 17.657], [10.294, 6.968, 12.519], [9.207, 5.278, 14.999], [7.045, 4.05, 15.786], [1.2, 1.328, 14.899], [7.079, 9.461, 11.818], [2.773, 1.068, 13.394], [0.394, 9.36, 15.95], [8.897, 8.619, 12.625], [10.104, 1.362, 13.496], [3.285, 5.917, 16.441], [7.469, 7.625, 13.947], [3.834, 3.41, 16.156], [0.16, 2.252, 16.551], [9.211, 2.606, 14.985], [5.098, 5.217, 15.791], [9.889, 9.933, 14.067], [5.728, 2.337, 17.534], [2.872, 7.142, 14.904], [2.32, 9.37, 18.88], [5.719, 6.929, 12.835]]}, "structure_after_r2SCAN": {"cell_angstrom": [10.5, 10.5, 29.0], "elements": "O O O O O Si Si O Si Si Si Si O O O O O O Si O O O Si O Si Si O Si Si O O O O O O Si O O O O Si O O O O Si Si Si O O O Si Si Si O O O O O O O Si O O O Si O O Si Si O O Hf O O O Hf Hf O O O O Hf O O Hf O O Hf O Hf O O O Hf O O O O O Hf Hf O O O O O O O Hf O O O O O O O Hf Hf Hf Hf O O O O O Hf O O Hf Hf O O Hf Hf O O Hf Hf O Hf Hf O O O O O O O Y Y Y Sc O O O Sc O Sc O O Sc O Y", "tags": "00011101110100101100001110110011101000110001010010101100001001111000111112211211212111211122221112222112222221121112112221112222221211211211122111111111111111111111", "positions_angstrom": [[0.65, 7.372, 8.834], [7.923, 1.244, 9.062], [8.606, 9.774, 6.049], [1.056, 1.204, 11.825], [2.688, 9.954, 11.189], [8.039, 6.44, 10.14], [7.054, 9.508, 6.492], [6.974, 6.383, 11.276], [8.305, 2.794, 9.427], [8.266, 4.104, 14.634], [3.577, 5.791, 7.424], [3.239, 8.442, 11.476], [9.646, 9.429, 8.357], [1.666, 3.479, 5.497], [8.896, 7.845, 10.287], [0.365, 2.667, 7.596], [10.341, 3.997, 12.469], [1.215, 4.881, 10.568], [6.63, 6.561, 7.227], [2.725, 1.775, 7.119], [2.504, 6.864, 6.825], [7.392, 6.573, 8.672], [5.846, 0.815, 13.889], [3.721, 5.219, 11.389], [7.466, 2.777, 12.191], [6.426, 0.661, 8.8], [5.528, 0.488, 10.136], [10.257, 4.268, 10.868], [10.016, 9.482, 6.789], [9.395, 3.806, 5.725], [9.818, 2.924, 10.038], [9.161, 5.296, 10.261], [4.909, 5.067, 13.645], [0.58, 0.2, 6.606], [6.237, 2.097, 13.017], [1.262, 1.297, 7.609], [8.175, 3.65, 8.038], [7.003, 2.709, 5.798], [7.238, 3.219, 10.623], [2.465, 7.335, 10.625], [0.353, 3.848, 6.449], [1.536, 0.612, 9.037], [5.041, 6.431, 7.516], [4.819, 8.557, 11.022], [3.737, 4.37, 6.679], [4.484, 2.182, 16.372], [5.783, 1.675, 6.108], [3.136, 2.977, 6.114], [8.588, 1.65, 12.202], [4.432, 2.27, 5.38], [6.397, 4.396, 19.463], [7.929, 3.869, 6.451], [2.555, 5.725, 10.381], [1.323, 0.182, 10.612], [6.676, 9.743, 8.065], [6.801, 7.912, 6.322], [5.627, 1.62, 7.742], [6.175, 0.134, 5.666], [4.694, 1.383, 14.937], [0.434, 5.36, 7.066], [0.163, 8.031, 6.372], [10.155, 8.462, 9.518], [0.24, 9.456, 10.669], [7.723, 4.111, 13.104], [3.367, 8.06, 13.014], [0.928, 6.899, 7.278], [2.892, 5.455, 8.856], [7.207, 5.324, 6.34], [5.661, 9.942, 11.364], [3.541, 4.601, 12.914], [6.792, 10.358, 14.729], [2.352, 5.494, 13.618], [0.314, 5.655, 13.624], [1.544, 0.641, 21.436], [10.288, 8.746, 23.446], [10.349, 1.75, 19.845], [5.056, 2.814, 19.367], [3.291, 2.057, 21.92], [8.339, 9.82, 18.701], [2.675, 9.207, 15.713], [6.792, 0.688, 23.391], [3.435, 7.226, 19.614], [10.289, 7.306, 21.923], [5.165, 7.33, 15.012], [0.78, 7.21, 15.059], [7.467, 4.31, 17.762], [5.039, 8.42, 21.633], [1.55, 2.806, 17.916], [1.46, 7.7, 19.163], [8.357, 7.939, 16.662], [5.04, 9.894, 23.021], [8.551, 5.892, 21.437], [3.29, 0.688, 23.393], [8.537, 8.418, 21.635], [3.697, 9.649, 17.322], [3.586, 1.093, 17.196], [8.811, 5.743, 17.965], [6.786, 8.746, 23.449], [5.04, 3.172, 21.629], [6.792, 5.937, 23.392], [5.04, 4.643, 23.02], [1.564, 1.136, 19.068], [3.892, 4.458, 18.833], [10.293, 5.937, 23.396], [3.29, 5.939, 23.394], [3.291, 8.748, 23.447], [8.551, 0.64, 21.437], [1.542, 5.891, 21.437], [10.292, 0.686, 23.394], [10.299, 6.292, 16.674], [0.739, 4.521, 16.101], [8.54, 3.169, 21.634], [5.982, 5.867, 17.427], [10.126, 7.6, 19.862], [1.21, 5.93, 18.226], [1.54, 8.419, 21.636], [3.219, 3.051, 12.878], [2.402, 4.551, 17.403], [3.289, 7.308, 21.922], [6.788, 7.308, 21.923], [1.54, 9.893, 23.022], [3.314, 1.918, 19.798], [5.509, 9.076, 17.162], [4.892, 10.525, 12.76], [5.045, 0.645, 21.436], [10.292, 3.496, 23.444], [8.541, 9.892, 23.022], [6.788, 3.498, 23.446], [1.543, 3.169, 21.633], [1.543, 4.642, 23.022], [8.439, 7.875, 18.764], [3.292, 3.497, 23.446], [6.757, 7.321, 19.696], [6.754, 8.499, 15.62], [6.789, 2.059, 21.921], [8.718, 2.692, 17.757], [0.25, 0.644, 17.428], [8.544, 4.643, 23.021], [5.144, 6.111, 19.281], [6.786, 1.835, 19.784], [8.561, 1.163, 19.196], [10.292, 2.056, 21.92], [5.041, 5.893, 21.435], [0.336, 8.132, 17.492], [10.3, 6.992, 12.449], [9.172, 5.45, 14.892], [7.038, 4.23, 15.695], [1.158, 1.417, 14.844], [7.113, 9.54, 11.741], [2.752, 1.135, 13.38], [0.427, 9.643, 15.832], [8.926, 8.682, 12.584], [10.088, 1.528, 13.405], [3.296, 6.12, 16.378], [7.459, 7.752, 13.882], [3.779, 3.584, 16.033], [0.082, 2.476, 16.495], [9.188, 2.776, 14.884], [5.089, 5.368, 15.717], [9.892, 10.074, 13.945], [5.689, 2.547, 17.402], [2.865, 7.32, 14.85], [2.282, 9.629, 18.775], [5.716, 7.004, 12.796]]}, "run_times": ["melt and quench of 2 cells with the learned potential PET-MAD, 64 runs (164 atoms): 2,066 to 5,312 s each on 4 vCPUs (AMD EPYC, Intel Xeon).", "r²SCAN relaxation, 128 runs (164 atoms): 88 to 698 s each on 16 vCPUs (AMD EPYC, Intel Xeon).", "HSE06 single point, 4 runs (164 atoms): 453 to 908 s each on 16 vCPUs (AMD EPYC, Intel Xeon)."]}